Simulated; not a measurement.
{"formula": "Ho2CuGe6", "space_group": "Amm2", "property": "surface energy and work function", "of": {"face": "(0 0 1)", "terminations": ["2 Ge, with Cu at 1.28 Å beneath it as cut", "2 Ge, with Ho at 2.18 Å beneath it as cut"]}, "method": {"name": "r²SCAN on a slab", "program": "our DFT code", "known_error": "In our r²SCAN tests, work functions were 0.2 eV too low on average and up to 0.7 (37 faces of 16 crystals), and five elements' mean surface energies within 21% of measurement; compounds' are untested."}, "notes": ["The surface stress is rough: in our test on one face of a metal, it went from 0.8 to 1.9 N/m with the mesh and the thickness.", "The cut breaks 12.3 Ge–Ge (2.46 to 2.47 Å) bonds per nm², for the two new faces together.", "The slab's two sides differ, so its energy and stress are their means, and any pair of numbers is in the order of the terminations.", "The slab is bare and stoichiometric. A learned potential (PET-OMat) chose its cut and starting positions, from which r²SCAN relaxed it, with its middle held. A reconstruction may have been missed, and no other thickness was tried.", "The remaining notes are on the crystal's structure and ground state.", "Ho is calculated as trivalent, with its 4f electrons held in the core, so their moment and levels are left out. Its PAW file is pslibrary's, regenerated with an added f projector that was set by agreement with VASP."], "values": {"mean_surface_energy_J_per_m2": 1.3, "work_function_eV": [5.28, 5.17], "mean_tensile_surface_stress_averaged_over_directions_N_per_m": 3.4, "outer_atoms_move_out_from_slab_middle_A": [{"Ge": {"least": 0.13, "greatest": 0.39}}, {"Ge": 0.18}]}, "structure": {"cell": {"a": 4.061, "b": 3.996, "c": 21.221}, "sites": [["Ho", "2a", 0, 0, 0], ["Ho", "2a", 0, 0, 0.3343], ["Cu", "2b", 0.5, 0, 0.5553], ["Ge", "2a", 0, 0, 0.6152], ["Ge", "2a", 0, 0, 0.731], ["Ge", "2b", 0.5, 0, 0.1157], ["Ge", "2b", 0.5, 0, 0.232], ["Ge", "2b", 0.5, 0, 0.4469], ["Ge", "2b", 0.5, 0, 0.8753]], "relaxed_in": "r²SCAN", "starting_structure": "a calculated one from the Materials Project", "slab": {"atoms": 9, "thickness_A": 10.6, "surface_cell": {"a": 4.0, "b": 4.06, "gamma": 90.0}}}, "ground_state": {"method": "r²SCAN", "program": "our DFT code", "energy_above_hull_meV_per_atom": 64, "magnetic_order_without_4f_moments": "none"}, "notes_on_the_results": {"notes": ["Another cut of this face gives 1.13 J/m², as the mean of its two sides."]}, "run_times": {"this_property": ["The learned potential PET-OMat, first guess at the structure, which DFT may not use (9 atoms): 6 s on 4 vCPUs (AMD EPYC).", "The learned potential PET-OMat, screening and relaxations of candidate slabs, 4 runs (at most 112 atoms): from 23 s (1 face) to 6.5 min (14 faces) on 16 vCPUs (AMD EPYC), summing to 9.1 min.", "Our DFT code, r²SCAN relaxation in a fixed cell, 5 runs (cell with vacuum): from 10 s (9 atoms, 90 k-points, 6 steps) to 3.8 min (54 atoms, 20 k-points, 7 steps) on 16 vCPUs, summing to 8.1 min.", "Our DFT code, r²SCAN single point, 7 runs: from 45 s (9 atoms, 1,344 k-points) to 4.2 min (54 atoms, 42 k-points, cell with vacuum) on 16 vCPUs (Intel Xeon), summing to 12 min.", "Our DFT code, r²SCAN single point, 2 runs (9 atoms, 196 k-points, cell with vacuum): 41 to 42 s each on 4 vCPUs (Intel Xeon).", "Together these used 8.0 vCPU-hours.", "These runs were for 5 cuts of its faces together."]}}